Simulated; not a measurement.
{"formula": "BaBi2Ta2O9", "space_group": "I4/mmm", "property": "orbital make-up of the electronic states", "method": {"name": "r²SCAN, with Löwdin's projections of the states", "program": "our DFT code", "known_error": "In our tests on 61 crystals, our DFT code and VASP agreed within 0.05 eV on a centre and 1 point on a share nine times in ten, but another choice of orbitals often changes a share by 10 to 60% of itself, and typically moves a centre by 0.1 eV, or by 0.3 for an early metal's d and 0.7 for a metal's p."}, "notes": ["Our DFT code projects the states on free atoms' orbitals, made orthogonal by Löwdin's method, and our own script averages over energy, so counts and shares are approximate.", "A shell's centre is the mean energy of the middle 80% of its filled states, over all its element's atoms, and its marks are the means around their 10% and 90% points. Its count includes its share of the bonds, so a formally empty shell has one too.", "What a shell has below the lowest energy that is counted, as in the 2s bands of N, O and F, is left out, so its count can be short.", "Energies are from the valence-band top, and states are counted down to −12 eV, or −17 for Ba 5p and Bi 6s. A shell may have gaps between its marks, so its centre is a mean and needn't be a level. Weight in a distant band can pull a mark far out, and the centre too.", "The shares of the highest filled and the lowest empty state are means over any states that are degenerate with them. Those within 0.3 eV can differ, since a flatter band nearby can outweigh that state.", "The rest of the states lies in shells that aren't named, such as most elements' outer s, or in no orbital, as between the atoms. Most metals' empty p shells aren't projected on, so their neighbours' counts and shares take in part of that weight.", "The empty d shell of Ba is projected on for the shares, and not for the counts.", "The d shell of Ba is wide enough to take in part of the neighbours' states, so its weight in the filled states can be too high.", "These states are calculated without spin–orbit coupling, which would split Ba 5p, Bi 6p and Ta 5d.", "The remaining notes are on the crystal's structure and ground state.", "A real form can lie above another if it is made at high pressure or temperature. DFT can also misrank two forms, as r²SCAN puts rutile above anatase, and hcp Co above bcc.", "With spin–orbit coupling a gap in r²SCAN is usually too narrow, so it needn't be nearer the real one than the gap without."], "values": {"filled_shells": {"Ba 5p": {"electrons_per_atom": 5.9, "centre_eV": -10.03, "lower_mark_eV": -10.4, "upper_mark_eV": -7.6}, "Bi 6s": {"electrons_per_atom": 1.8, "centre_eV": -8.85, "lower_mark_eV": -10.4, "upper_mark_eV": -2.0}, "Bi 6p": {"electrons_per_atom": 1.3, "centre_eV": -3.74, "lower_mark_eV": -5.3, "upper_mark_eV": -1.7}, "Ta 5d": {"electrons_per_atom": 2.4, "centre_eV": -3.78, "lower_mark_eV": -5.6, "upper_mark_eV": -2.1}, "O 2p": {"electrons_per_atom": 5.0, "centre_eV": -2.49, "lower_mark_eV": -5.0, "upper_mark_eV": -0.7}}, "shares_within_0.3_eV_of_the_valence_band_top_percent": {"O 2p": 95, "Ba 5d": 1, "the rest": 3}, "shares_within_0.3_eV_of_the_conduction_band_bottom_percent": {"Ta 5d": 54, "Bi 6p": 32, "O 2p": 5, "Ba 5d": 1, "Bi 6s": 1, "the rest": 8}, "shares_of_the_highest_filled_state_percent": {"O 2p": 96, "the rest": 3}, "shares_of_the_lowest_empty_state_percent": {"Ta 5d": 97, "Ba 5d": 3}}, "structure": {"cell": {"a": 3.936, "c": 24.773}, "sites": [["Ba", "2a", 0, 0, 0], ["Bi", "4e", 0, 0, 0.2013], ["Ta", "4e", 0, 0, 0.411], ["O", "2b", 0, 0, 0.5], ["O", "4d", 0, 0.5, 0.25], ["O", "4e", 0, 0, 0.3357], ["O", "8g", 0, 0.5, 0.0816]], "relaxed_in": "r²SCAN", "starting_structure": "a calculated one from the Materials Project"}, "ground_state": {"method": "r²SCAN", "program": "our DFT code", "energy_above_hull_meV_per_atom": 17, "magnetic_order": "none"}, "notes_on_the_results": {"notes": ["The highest energy at which Ba 5p holds most of the states is −9.72 eV, with no empty range between that and the next filled states.", "The remaining notes are on the crystal's structure and ground state.", "The crystal lies 17 meV per atom above another structure of this formula, one built by analogy with a form of BaBi₂Nb₂O₉, in space group Cmc2_1.", "Without spin–orbit coupling, a wide gap in r²SCAN of an oxide of Bi is typically within about 10% of the measured edge of absorption."]}, "run_times": {"this_property": ["Our DFT code, r²SCAN single point with density of states, 2 runs (14 atoms, 7×7×7 k-mesh, 14×14×14 k-mesh for the density of states): 20 to 22 s each on 16 vCPUs (AMD EPYC).", "Of these, the runs added for the analysis of the shells (methods run: r²SCAN) used 5.3 vCPU-minutes.", "Of these, the runs added for the analysis of the band edges (methods run: r²SCAN) used 5.9 vCPU-minutes.", "A calculation may also rest on runs that weren't added for it."]}}